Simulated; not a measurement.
{"series": "Wet etching by water, with 3 further water molecules: Si–H, with OH or SiH₃ on the centre", "what_changes": "the number of SiH₃ groups on the centre", "about": "These values are gathered from the members' own records, and the series may have further members that aren't given here. A pair of members is compared in the methods that have both. The methods disagree on it if two put it in opposite orders, each by more than any stated margin, and it's otherwise too close to tell if one is within that margin. Signs are counted likewise. A percentage is null where the mean size is within the margin. Agreement between methods doesn't show that they're right.", "quantities": [{"quantity": "the free-energy barrier at 25 °C, in kJ/mol, as the largest rise from the separate reactants, their complex or an intermediate", "methods_and_checks": ["Each cluster is a free molecule, whose name gives the bond that breaks after a dash, or as atoms 1 and 2 of its SMILES, and one step's rate isn't a film's etch rate. The functionals' values are def2-TZVPD single points by PySCF 2.15.1, in SMD water unless another continuum is named, on B3LYP-D4's structures, which a learned potential proposed, and with B3LYP-D4's vibrations. Any CCSD(T) is Psi4 1.11's DLPNO, with MP2's correction to the basis limit and ωB97M-V's solvation. The separate reactants are the cluster alone, and the etchant with its waters, each at 1 mol/L but for water, which is pure. Every method's barrier is along the path whose top is the lowest found by ωB97M-V, though it may start from a minimum beside that path, and every method's highest free energy is on that same path, which needn't be the lowest by the other methods. These calculations missed their check against measurements. ωB97M-V's barriers are 13 kJ/mol (17%) off on average for molecules in water, and order 49 of 53 clearly different pairs rightly, but its differences are about as far off as the measured ones are large. Against films' etch rates it's 27 kJ/mol (30%) off for Si, Ge and their compounds, and 44 (54%) too low for metals' oxides. It orders only 24 of 35 clear pairs of films rightly, and wrongly makes nitride faster than silica in dilute HF, and Ge slower than Si in H₂O₂."], "members": [{"member": "Si(OH)₃–H", "note": "Associative.", "ωB97M-V": 105.9, "PBE0-D3(BJ)": 94.7, "r²SCAN-D4": 80.7, "LC-ωPBE-D3(BJ)": 105.9, "CCSD(T)": 114.4, "ωB97M-V in C-PCM": 109.5}, {"member": "Si(SiH₃)(OH)₂–H", "note": "Associative.", "ωB97M-V": 96.8, "PBE0-D3(BJ)": 83.3, "r²SCAN-D4": 74.3, "LC-ωPBE-D3(BJ)": 97.6, "CCSD(T)": 106.2, "ωB97M-V in C-PCM": 100.5}, {"member": "Si(SiH₃)₂(OH)–H", "note": "Associative.", "ωB97M-V": 99.6, "PBE0-D3(BJ)": 89.5, "r²SCAN-D4": 81.5, "LC-ωPBE-D3(BJ)": 100.5, "CCSD(T)": 111.6, "ωB97M-V in C-PCM": 109.0}, {"member": "Si(SiH₃)₃–H", "note": "Associative.", "ωB97M-V": 145.2, "PBE0-D3(BJ)": 131.3, "r²SCAN-D4": 123.5, "LC-ωPBE-D3(BJ)": 146.7, "CCSD(T)": 160.9, "ωB97M-V in C-PCM": 155.5}], "agreement": {"margin": 4.0, "all methods": {"on_each_member's_sign": {"agree": 4, "disagree": 0}, "on_each_pair's_order": {"agree": 4, "disagree": 0, "too_close_to_tell": 2}}, "PBE0-D3(BJ) against ωB97M-V": {"on_each_member's_sign": {"agree": 4, "disagree": 0}, "on_each_pair's_order": {"agree": 5, "disagree": 0, "too_close_to_tell": 1}, "mean_difference": -12.2, "mean_absolute_difference_as_percent_of_the_mean_size": 10.9, "mean_absolute_difference_in_changes_between_members_as_percent_of_their_mean_size": 9.0}, "r²SCAN-D4 against ωB97M-V": {"on_each_member's_sign": {"agree": 4, "disagree": 0}, "on_each_pair's_order": {"agree": 4, "disagree": 0, "too_close_to_tell": 2}, "mean_difference": -21.9, "mean_absolute_difference_as_percent_of_the_mean_size": 19.6, "mean_absolute_difference_in_changes_between_members_as_percent_of_their_mean_size": 14.6}, "LC-ωPBE-D3(BJ) against ωB97M-V": {"on_each_member's_sign": {"agree": 4, "disagree": 0}, "on_each_pair's_order": {"agree": 5, "disagree": 0, "too_close_to_tell": 1}, "mean_difference": 0.8, "mean_absolute_difference_as_percent_of_the_mean_size": 0.7, "mean_absolute_difference_in_changes_between_members_as_percent_of_their_mean_size": 3.0}, "CCSD(T) against ωB97M-V": {"on_each_member's_sign": {"agree": 4, "disagree": 0}, "on_each_pair's_order": {"agree": 4, "disagree": 0, "too_close_to_tell": 2}, "mean_difference": 11.4, "mean_absolute_difference_as_percent_of_the_mean_size": 10.2, "mean_absolute_difference_in_changes_between_members_as_percent_of_their_mean_size": 16.0}, "ωB97M-V in C-PCM against ωB97M-V": {"on_each_member's_sign": {"agree": 4, "disagree": 0}, "on_each_pair's_order": {"agree": 4, "disagree": 0, "too_close_to_tell": 2}, "mean_difference": 6.75, "mean_absolute_difference_as_percent_of_the_mean_size": 6.0, "mean_absolute_difference_in_changes_between_members_as_percent_of_their_mean_size": 17.0}}}, {"quantity": "the path's highest free energy above the separate reactants at 25 °C, in kJ/mol", "methods_and_checks": ["Each cluster is a free molecule, whose name gives the bond that breaks after a dash, or as atoms 1 and 2 of its SMILES, and one step's rate isn't a film's etch rate. The functionals' values are def2-TZVPD single points by PySCF 2.15.1, in SMD water unless another continuum is named, on B3LYP-D4's structures, which a learned potential proposed, and with B3LYP-D4's vibrations. Any CCSD(T) is Psi4 1.11's DLPNO, with MP2's correction to the basis limit and ωB97M-V's solvation. The separate reactants are the cluster alone, and the etchant with its waters, each at 1 mol/L but for water, which is pure. Every method's barrier is along the path whose top is the lowest found by ωB97M-V, though it may start from a minimum beside that path, and every method's highest free energy is on that same path, which needn't be the lowest by the other methods. These calculations missed their check against measurements. ωB97M-V's barriers are 13 kJ/mol (17%) off on average for molecules in water, and order 49 of 53 clearly different pairs rightly, but its differences are about as far off as the measured ones are large. Against films' etch rates it's 27 kJ/mol (30%) off for Si, Ge and their compounds, and 44 (54%) too low for metals' oxides. It orders only 24 of 35 clear pairs of films rightly, and wrongly makes nitride faster than silica in dilute HF, and Ge slower than Si in H₂O₂."], "members": [{"member": "Si(OH)₃–H", "ωB97M-V": 105.9, "PBE0-D3(BJ)": 94.7, "r²SCAN-D4": 80.7, "LC-ωPBE-D3(BJ)": 105.9, "CCSD(T)": 114.4, "ωB97M-V in C-PCM": 109.5}, {"member": "Si(SiH₃)(OH)₂–H", "ωB97M-V": 96.8, "PBE0-D3(BJ)": 83.3, "r²SCAN-D4": 74.3, "LC-ωPBE-D3(BJ)": 97.6, "CCSD(T)": 106.2, "ωB97M-V in C-PCM": 100.5}, {"member": "Si(SiH₃)₂(OH)–H", "ωB97M-V": 99.6, "PBE0-D3(BJ)": 89.5, "r²SCAN-D4": 81.5, "LC-ωPBE-D3(BJ)": 100.5, "CCSD(T)": 111.6, "ωB97M-V in C-PCM": 109.0}, {"member": "Si(SiH₃)₃–H", "ωB97M-V": 145.2, "PBE0-D3(BJ)": 131.3, "r²SCAN-D4": 123.5, "LC-ωPBE-D3(BJ)": 146.7, "CCSD(T)": 160.9, "ωB97M-V in C-PCM": 155.5}], "agreement": {"margin": 4.0, "all methods": {"on_each_member's_sign": {"agree": 4, "disagree": 0}, "on_each_pair's_order": {"agree": 4, "disagree": 0, "too_close_to_tell": 2}}, "PBE0-D3(BJ) against ωB97M-V": {"on_each_member's_sign": {"agree": 4, "disagree": 0}, "on_each_pair's_order": {"agree": 5, "disagree": 0, "too_close_to_tell": 1}, "mean_difference": -12.2, "mean_absolute_difference_as_percent_of_the_mean_size": 10.9, "mean_absolute_difference_in_changes_between_members_as_percent_of_their_mean_size": 9.0}, "r²SCAN-D4 against ωB97M-V": {"on_each_member's_sign": {"agree": 4, "disagree": 0}, "on_each_pair's_order": {"agree": 4, "disagree": 0, "too_close_to_tell": 2}, "mean_difference": -21.9, "mean_absolute_difference_as_percent_of_the_mean_size": 19.6, "mean_absolute_difference_in_changes_between_members_as_percent_of_their_mean_size": 14.6}, "LC-ωPBE-D3(BJ) against ωB97M-V": {"on_each_member's_sign": {"agree": 4, "disagree": 0}, "on_each_pair's_order": {"agree": 5, "disagree": 0, "too_close_to_tell": 1}, "mean_difference": 0.8, "mean_absolute_difference_as_percent_of_the_mean_size": 0.7, "mean_absolute_difference_in_changes_between_members_as_percent_of_their_mean_size": 3.0}, "CCSD(T) against ωB97M-V": {"on_each_member's_sign": {"agree": 4, "disagree": 0}, "on_each_pair's_order": {"agree": 4, "disagree": 0, "too_close_to_tell": 2}, "mean_difference": 11.4, "mean_absolute_difference_as_percent_of_the_mean_size": 10.2, "mean_absolute_difference_in_changes_between_members_as_percent_of_their_mean_size": 16.0}, "ωB97M-V in C-PCM against ωB97M-V": {"on_each_member's_sign": {"agree": 4, "disagree": 0}, "on_each_pair's_order": {"agree": 4, "disagree": 0, "too_close_to_tell": 2}, "mean_difference": 6.75, "mean_absolute_difference_as_percent_of_the_mean_size": 6.0, "mean_absolute_difference_in_changes_between_members_as_percent_of_their_mean_size": 17.0}}}, {"quantity": "the free energy of the whole reaction with the neutral reagent, between separate molecules with no explicit water at 25 °C, in kJ/mol", "methods_and_checks": ["Each cluster is a free molecule, whose name gives the bond that breaks after a dash, or as atoms 1 and 2 of its SMILES, and one step's rate isn't a film's etch rate. The functionals' values are def2-TZVPD single points by PySCF 2.15.1, in SMD water unless another continuum is named, on B3LYP-D4's structures, which a learned potential proposed, and with B3LYP-D4's vibrations. Any CCSD(T) is Psi4 1.11's DLPNO, with MP2's correction to the basis limit and ωB97M-V's solvation. The separate reactants are the cluster alone, and the etchant with its waters, each at 1 mol/L but for water, which is pure.", "Against eight measured equilibria, ωB97M-V's net reactions are 28 kJ/mol (109%) too favourable for the four in which HF replaces a borate's OH, and 6 (47%) off on average for the rest."], "members": [{"member": "Si(OH)₃–H", "ωB97M-V": -88.4, "PBE0-D3(BJ)": -81.8, "r²SCAN-D4": -95.5, "LC-ωPBE-D3(BJ)": -84.6, "CCSD(T)": -87.6, "ωB97M-V in C-PCM": -95.7}, {"member": "Si(SiH₃)(OH)₂–H", "ωB97M-V": -91.1, "PBE0-D3(BJ)": -84.4, "r²SCAN-D4": -98.3, "LC-ωPBE-D3(BJ)": -86.8, "CCSD(T)": -89.6, "ωB97M-V in C-PCM": -98.5}, {"member": "Si(SiH₃)₂(OH)–H", "ωB97M-V": -73.5, "PBE0-D3(BJ)": -64.8, "r²SCAN-D4": -76.7, "LC-ωPBE-D3(BJ)": -69.2, "CCSD(T)": -71.4, "ωB97M-V in C-PCM": -81.1}, {"member": "Si(SiH₃)₃–H", "ωB97M-V": -34.3, "PBE0-D3(BJ)": -27.4, "r²SCAN-D4": -38.5, "LC-ωPBE-D3(BJ)": -30.3, "CCSD(T)": -31.4, "ωB97M-V in C-PCM": -41.6}], "agreement": {"margin": 4.0, "all methods": {"on_each_member's_sign": {"agree": 4, "disagree": 0}, "on_each_pair's_order": {"agree": 5, "disagree": 0, "too_close_to_tell": 1}}, "PBE0-D3(BJ) against ωB97M-V": {"on_each_member's_sign": {"agree": 4, "disagree": 0}, "on_each_pair's_order": {"agree": 5, "disagree": 0, "too_close_to_tell": 1}, "mean_difference": 7.22, "mean_absolute_difference_as_percent_of_the_mean_size": 10.1, "mean_absolute_difference_in_changes_between_members_as_percent_of_their_mean_size": 3.5}, "r²SCAN-D4 against ωB97M-V": {"on_each_member's_sign": {"agree": 4, "disagree": 0}, "on_each_pair's_order": {"agree": 5, "disagree": 0, "too_close_to_tell": 1}, "mean_difference": -5.43, "mean_absolute_difference_as_percent_of_the_mean_size": 7.6, "mean_absolute_difference_in_changes_between_members_as_percent_of_their_mean_size": 8.0}, "LC-ωPBE-D3(BJ) against ωB97M-V": {"on_each_member's_sign": {"agree": 4, "disagree": 0}, "on_each_pair's_order": {"agree": 5, "disagree": 0, "too_close_to_tell": 1}, "mean_difference": 4.1, "mean_absolute_difference_as_percent_of_the_mean_size": 5.7, "mean_absolute_difference_in_changes_between_members_as_percent_of_their_mean_size": 1.0}, "CCSD(T) against ωB97M-V": {"on_each_member's_sign": {"agree": 4, "disagree": 0}, "on_each_pair's_order": {"agree": 5, "disagree": 0, "too_close_to_tell": 1}, "mean_difference": 1.83, "mean_absolute_difference_as_percent_of_the_mean_size": 2.5, "mean_absolute_difference_in_changes_between_members_as_percent_of_their_mean_size": 3.7}, "ωB97M-V in C-PCM against ωB97M-V": {"on_each_member's_sign": {"agree": 4, "disagree": 0}, "on_each_pair's_order": {"agree": 5, "disagree": 0, "too_close_to_tell": 1}, "mean_difference": -7.4, "mean_absolute_difference_as_percent_of_the_mean_size": 10.3, "mean_absolute_difference_in_changes_between_members_as_percent_of_their_mean_size": 0.5}}}]}